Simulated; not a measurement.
{"formula": "MoIr2Zn", "space_group": "P4/mmm", "property": "Bader charges", "method": {"name": "r²SCAN, with Bader's analysis of the density", "program": "our DFT code", "known_error": "In our tests on over 100 crystals, our DFT code's and VASP's mean charges of an element differed by 0.01 e in the median, and by about 0.3 e at most, in perchlorates, where our DFT code's match a calculation with all the electrons."}, "notes": ["A Bader charge is not an oxidation state: in a salt it's usually smaller, and in an alloy it also counts how the atoms share the space.", "Our own script averages the atoms' charges, and gives any maximum of the density on a bond between two like atoms of a non-metal or metalloid to those atoms.", "Electrons between the atoms, as in an electride, count as an atom's unless the density has a maximum there.", "The values leave out spin–orbit coupling."], "structure": {"cell": {"a": 2.816, "c": 7.167}, "sites": [["Mo", "1a", 0, 0, 0], ["Ir", "2h", 0.5, 0.5, 0.254], ["Zn", "1b", 0, 0, 0.5]], "relaxed_in": "r²SCAN", "starting_structure": "a calculated one from the Alexandria database"}, "values": {"mean_charges_e": {"Mo": 1.01, "Ir": -0.76, "Zn": 0.51}, "mean_basin_volumes_Å3": {"Mo": 12.1, "Ir": 17.3, "Zn": 10.2}}, "ground_state": {"method": "r²SCAN", "program": "our DFT code", "energy_above_hull_meV_per_atom": 6, "magnetic_order": "none"}, "run_times": {"this_property": ["Our DFT code, r²SCAN single point with Bader charges (4 atoms, 3,888 k-points): 23 s on 4 vCPUs (AMD EPYC)."]}}